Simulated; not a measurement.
{"formula": "YScCr2O6", "space_group": "R3", "property": "magnetic ground state among collinear orders", "method": {"name": "r²SCAN+U (U = 1 eV on Cr)", "program": "dft", "known_error": "On oxides and halides with a U in our tests, it told rightly whether a magnet has a net moment or is an antiferromagnet in 158 of 184, missed measured ordered moments by 0.3 μB on average, and gave an order to 10 of 11 that really have none. Its competing phases and elements may have used one too. Put on one zero, their energies agreed within 0.13 meV per atom in nine of ten, but about one magnetic run in fifty ended in another state."}, "notes": ["The moments are spins alone, and a site's is that within a sphere whose radius is about 0.4 of its atom's shortest bond.", "A label such as Cr1 counts that element's sites, in the structure's order.", "In our tests on oxides, the gap in r²SCAN with a U missed measured ones by 0.5 eV on average, and was about as often too wide as too narrow."], "caution": "Some of these results are doubtful; see the notes after them.", "values": {"magnetic_order": "antiferromagnetic", "kind_of_order_is_decided_in_this_method": true, "net_moment_μB_per_formula_unit": 0.0, "site_moments_μB": {"Cr1": [2.41, -2.41], "Cr2": [2.4, -2.4]}, "list_of_orders": [{"order": "the ground state's order (spins opposed in none of the Cr1–Cr2 pairs at 3.77 Å and all at 3.83 Å)", "energy_meV_per_magnetic_atom": -12.1}, {"order": "spins opposed in all of the Cr1–Cr2 pairs at 3.77 Å and all at 3.83 Å", "energy_meV_per_magnetic_atom": -11.3}, {"order": "spins opposed in 2/3 of the Cr1–Cr2 pairs at 3.77 Å and 2/3 at 3.83 Å", "energy_meV_per_magnetic_atom": -7.5}, {"order": "spins opposed in 1/3 of the Cr1–Cr2 pairs at 3.77 Å and 2/3 at 3.83 Å", "energy_meV_per_magnetic_atom": -7.1}, {"order": "parallel spins", "energy_meV_per_magnetic_atom": 0}]}, "structure": {"cell": {"a": 5.29, "c": 13.541}, "sites": [["Y", "3a", 0, 0, 0], ["Sc", "3a", 0, 0, 0.4866], ["Cr", "3a", 0, 0, 0.2746], ["Cr", "3a", 0, 0, 0.7774], ["O", "9b", 0.0134, 0.3824, 0.5343], ["O", "9b", 0.0201, 0.607, 0.0373]], "relaxed_in": "r²SCAN+U (U = 1 eV on Cr)", "starting_structure": "a calculated one from the Alexandria database"}, "ground_state": {"method": "r²SCAN+U", "program": "dft", "energy_above_hull_meV_per_atom": 63}, "notes_on_the_results": {"notes": ["By their coarse meshes of k-points, the list's energies can be several meV off.", "Spins are parallel out to 3.78 Å, and opposed in all of the Cr1–Cr2 pairs at 3.82 Å and in none of the Cr1–Cr1 pairs at 5.29 Å. The spins form (001) layers 2.3 Å apart, two up and two down. The pairs that O bridges at over 140° are Cr–O–Cr at 3.78 Å (141°), all parallel; and Cr–O–Cr at 3.82 Å (148°), all opposed.", "This is the lowest state found from nine collinear starts. The list's distances and energies, per Cr, are from rougher runs with fewer k-points, on the structure relaxed from parallel spins. With the two compared states relaxed and with the full k-points, this state lies 13.3 meV per Cr below parallel spins. The list leaves out further states, from −3.9 up."]}}